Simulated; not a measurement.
{"series": "Loss of X from Ru(dmpd)X as a radical, in the gas", "what_changes": "the ligand X", "about": "These values are gathered from the members' own records, and the series may have further members that aren't given here. A pair of members is compared in the methods that have both. The methods disagree on it if two put it in opposite orders, each by more than any stated margin, and it's otherwise too close to tell if one is within that margin. Signs are counted likewise. A percentage is null where the mean size is within the margin. Agreement between methods doesn't show that they're right.", "quantities": [{"quantity": "the reaction's enthalpy at 298 K, in kJ/mol", "methods_and_checks": ["Single points, in Gaussian bases, on PBE0-D3(BJ) structures, with shared vibrational and spin–orbit terms. CCSD(T) is in a triple-zeta basis, with MP2's correction to quadruple zeta. A member may never have been made. The check that follows covers only the members that are marked as within it. On 30 measured transition metals' bond enthalpies (nearly all to F, Cl or methyl, and none of them to Zr or Hf), ωB97M-V is off by a mean of 18 kJ/mol (4.8%), and passes the marks that were set beforehand."], "members": [{"member": "RuCp(dmpd) (X = Cp)", "note": "ωB97M-V's reaction energy is 26 kJ/mol below CCSD(T)'s 573 (both electronic), so the main value is unsure. Its own record has more doubts.", "ωB97M-V": 528.5, "PBE0-D3(BJ)": 515.9, "r²SCAN-D4": 507.6, "ωB97M(2)": 576.9, "CCSD(T)": 554.1}, {"member": "Ru(MeCp)(dmpd) (X = MeCp, methylcyclopentadienyl)", "note": "ωB97M-V's reaction energy is 29 kJ/mol below CCSD(T)'s 570 (both electronic), so the main value is unsure. Its own record has more doubts.", "ωB97M-V": 523.1, "PBE0-D3(BJ)": 509.0, "r²SCAN-D4": 499.9, "ωB97M(2)": 573.4, "CCSD(T)": 552.1}, {"member": "Ru(EtCp)(dmpd) (X = EtCp, ethylcyclopentadienyl)", "note": "ωB97M-V's reaction energy is 29 kJ/mol below CCSD(T)'s 574 (both electronic), so the main value is unsure. Its own record has more doubts.", "ωB97M-V": 527.8, "PBE0-D3(BJ)": 512.8, "r²SCAN-D4": 503.0, "ωB97M(2)": 578.1, "CCSD(T)": 556.6}, {"member": "Ru(dmpd)2 (X = dmpd, 2,4-dimethylpentadienyl)", "note": "ωB97M-V's reaction energy is 32 kJ/mol below CCSD(T)'s 513 (both electronic), so the main value is unsure. Its own record has more doubts.", "ωB97M-V": 465.4, "PBE0-D3(BJ)": 449.7, "r²SCAN-D4": 444.6, "ωB97M(2)": 521.7, "CCSD(T)": 497.2}], "agreement": {"margin": 4.0, "all methods": {"on_each_member's_sign": {"agree": 4, "disagree": 0}, "on_each_pair's_order": {"agree": 3, "disagree": 0, "too_close_to_tell": 3}}, "PBE0-D3(BJ) against ωB97M-V": {"on_each_member's_sign": {"agree": 4, "disagree": 0}, "on_each_pair's_order": {"agree": 4, "disagree": 0, "too_close_to_tell": 2}, "mean_difference": -14.4, "mean_absolute_difference_as_percent_of_the_mean_size": 2.8, "mean_absolute_difference_in_changes_between_members_as_percent_of_their_mean_size": 5.3}, "r²SCAN-D4 against ωB97M-V": {"on_each_member's_sign": {"agree": 4, "disagree": 0}, "on_each_pair's_order": {"agree": 4, "disagree": 0, "too_close_to_tell": 2}, "mean_difference": -22.4, "mean_absolute_difference_as_percent_of_the_mean_size": 4.4, "mean_absolute_difference_in_changes_between_members_as_percent_of_their_mean_size": 7.4}, "ωB97M(2) against ωB97M-V": {"on_each_member's_sign": {"agree": 4, "disagree": 0}, "on_each_pair's_order": {"agree": 4, "disagree": 0, "too_close_to_tell": 2}, "mean_difference": 51.3, "mean_absolute_difference_as_percent_of_the_mean_size": 10.0, "mean_absolute_difference_in_changes_between_members_as_percent_of_their_mean_size": 12.2}, "CCSD(T) against ωB97M-V": {"on_each_member's_sign": {"agree": 4, "disagree": 0}, "on_each_pair's_order": {"agree": 4, "disagree": 0, "too_close_to_tell": 2}, "mean_difference": 28.8, "mean_absolute_difference_as_percent_of_the_mean_size": 5.6, "mean_absolute_difference_in_changes_between_members_as_percent_of_their_mean_size": 9.7}}}]}